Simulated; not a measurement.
{"step": "Sc(CH3CH(CH2)CH3)I2* → ScI2* + CH3CH(CH2)CH3*", "abbreviations": {"CH3CH(CH2)CH3": "isobutyl, C4H9"}, "face": "Al₃Sc(111)", "about": "Part of a network of reactions for the thermal atomic layer deposition of Al3Sc on itself. The slab was cut from the crystal at rev-vdW-DF2's lattice (a = 4.094 Å), and is 7.3 Å thick, with its lowest 50% of atoms held and Al and Sc outermost. In rev-vdW-DF2 it had the lowest surface energy of 9 endings of 5 low-index faces that aren't polar, each in its smallest cell, at chemical potentials midway between those of the film's equilibria with its two neighbouring solids. In rev-vdW-DF2's tests of this slab with Cl, CO and an adatom, a finer k-mesh than the energies' moved an energy of adsorption by up to 0.03 eV (2.3%), a wider cell (where the site was the same) by 0.04 eV (2.8%), and more held layers by 0.11 eV (7.6%), where the percentages are of those energies' mean size.", "method": "Plane-wave PAW DFT in our DFT code. rev-vdW-DF2 made the structures and vibrations, from starts that learned potentials proposed, and r²SCAN+rVV10, optB88-vdW and RPBE are single points on those structures. optB88-vdW is close kin to rev-vdW-DF2, so their agreement shows little, and RPBE has no dispersion, so it binds large fragments too weakly. A star marks what is adsorbed. Each fragment is alone in its cell on a clean face, where a film that grows is crowded and rough. Energies are electronic, with no zero-point energy unless they say so. The slab is Al48Sc16, with its lowest 32 atoms held, in a cell of 1.16 nm² by 27.5 Å, with a dipole correction. Its k-mesh is 2×2 shifted for structures and 3×3 shifted for energies, which are extrapolated from a Gaussian smearing of 0.2 eV. Each energy had a search for lower electronic states. rev-vdW-DF2's also tested for a magnet, and the other methods have spin only where it found one. Wavenumbers are with the slab held still, so by the reduced mass the stretch of a bond to one of its atoms is too low, by up to about half where that atom is much the lighter. Reactants and products are each at their lowest found, and apart, from runs that aren't among those timed here. Atoms count as bonded within 1.22 times the sum of their covalent radii plus 0.1 Å, and hollows of different stacking aren't told apart.", "search": "The learned potential PET-MAD began 18 scans and 40 guesses with the bonds half made, and refined the lowest, which it also tried at 24 other places. Another learned potential climbed from 32 copies of the lowest tops. DFT tried 3 of the lowest paths, and a lower one may exist. Moves between sites and conformers are taken to be faster than the step. One calculator jumped between all these structures, which is the likely cause of any warning on its trajectory's energy.", "known_errors": ["Against 15 barriers of small molecules on Ru, Rh, Ir and NiAl, derived from measurements (three are those of functionals that match molecular beams, one of them RPBE), the mean absolute error was 0.41 eV (46% of the mean size) in rev-vdW-DF2, 0.50 (55%) in r²SCAN+rVV10, 0.35 (39%) in optB88-vdW and 0.16 (18%) in RPBE. On average rev-vdW-DF2 put the 7 from the gas 0.56 eV (77%) too low, the 5 splittings on the surface 0.29 eV (31%) too low and the 3 recombinations 0.28 eV (22%) too high. In rev-vdW-DF2, 29 differences between them of over 0.2 eV (0.87 on average) were 58% off, and 86% had the right sign. So rev-vdW-DF2 missed our pass mark (0.2 eV and 25%, with differences under 50% off and 85% right in sign). RPBE met it. Trends between faces are barely tested. No measured case had a halogen, a precursor or a large ligand, or was on Mo or a silicide.", "In all 26 whole reactions that were checked against tabulated enthalpies (of metal halides, carbonyls and RuO₄), all four methods put the way from the gaseous precursor to the film too far uphill, by a mean 1.6 to 1.9 eV a molecule (47% to 57% of the mean size). Their spread doesn't show this error, and how it's shared among the steps is unknown.", "A random 162 steps were searched again on PET-MAD alone, about three times as hard and from another seed. In rev-vdW-DF2 its top was over 0.1 eV lower (about 14% of a typical barrier) in 24, and that much higher in 11. Only 10 of the lower ones were converged saddles that lead to the products, and those were at most 0.5 eV lower.", "As a test of the program alone, VASP made r²SCAN+rVV10 single points on the same structures for 1099 steps of smaller fragments without spin. Its barriers differed from our DFT code's by a mean 0.004 eV (0.6% of their mean size), and by at most 0.03."], "outcome": "The top is a saddle that was converged on DFT's forces, with a negative curvature along its mode. DFT relaxations from its two sides gave the structures before and after it. Those could stop at 0.05 eV/Å, so either may be a shelf and no true minimum. The saddle's mode hardly changes the reacting Sc–C distance, so it's mainly another motion, such as a turn, a slide or an approach to the slab.", "top_above_the_reactants_eV": {"rev-vdW-DF2": 0.68, "r²SCAN+rVV10": 0.72, "optB88-vdW": 0.69, "RPBE": 0.81, "range": "0.13 eV, 18% of their mean size (0.04 eV without RPBE)"}, "reaction_energy_eV": {"rev-vdW-DF2": 0.25, "r²SCAN+rVV10": 0.24, "optB88-vdW": 0.31, "RPBE": 0.25, "range": "0.07 eV, 27% of their mean size (0.07 eV without RPBE)", "signs": "agree"}, "rates": {"about": "By transition-state theory, at kT/h over the highest in free energy of the top and the two sides, with no tunnelling, diffusion or count of equivalent paths. Where two fragments meet, a constant is per site, and is to be multiplied by both coverages. The adsorbate's atoms vibrate harmonically on a rigid slab, with imaginary modes and those under 50 cm⁻¹ raised to that, which understates the entropy of what is loosely bound.", "°C": [200, 300, 400], "forward": {"rev-vdW-DF2_zero_point_change_to_the_top_eV": -0.04, "rev-vdW-DF2_prefactor_over_the_top_at_300_°C_per_s": "1.8e+12", "log10_rate_constant_per_s": {"rev-vdW-DF2": [5.5, 6.7, 7.5], "r²SCAN+rVV10": [5.1, 6.3, 7.2], "optB88-vdW": [5.3, 6.6, 7.4], "RPBE": [4.1, 5.5, 6.5], "range": [1.4, 1.2, 1.0], "range_without_RPBE": [0.4, 0.4, 0.3]}}, "backward": {"rev-vdW-DF2_zero_point_change_to_the_top_eV": -0.06, "rev-vdW-DF2_prefactor_over_the_top_at_300_°C_per_s": "2.2e+12", "log10_rate_constant_per_s": {"rev-vdW-DF2": [8.3, 9.1, 9.6], "r²SCAN+rVV10": [7.9, 8.7, 9.3], "optB88-vdW": [8.9, 9.5, 9.9], "RPBE": [6.9, 7.9, 8.6], "range": [2.0, 1.6, 1.3], "range_without_RPBE": [1.0, 0.8, 0.6]}}}, "in_rev-vdW-DF2": {"apart": {"Sc(CH3CH(CH2)CH3)I2*": "Sc to 3 Al and 1 Sc; C to 1 Sc; H to 1 Sc; I to 1 Sc (×2)", "ScI2*": "Sc to 3 Al; I to 1 Sc (×2)", "CH3CH(CH2)CH3*": "C to 1 Al and 1 Sc; C to 1 Sc; H to 1 Sc"}, "along_the_path": {"before": {"eV_against_the_top_on_the_structures_mesh": -0.59, "parting_Sc1–C7_Å": 2.62, "bonded": "Sc to 3 Al; C to 1 Al and 1 Sc; H to 1 Sc; I to 1 Sc (×2)"}, "top": {"eV_against_the_top_on_the_structures_mesh": 0.0, "parting_Sc1–C7_Å": 2.6, "bonded": "Sc to 3 Al; C to 1 Sc; I to 1 Sc (×2)"}, "after": {"eV_against_the_top_on_the_structures_mesh": -0.43, "parting_Sc1–C7_Å": 3.19, "bonded": "Sc to 3 Al; C to 1 Al and 1 Sc; C to 1 Sc; H to 1 Sc; I to 1 Sc (×2)"}}, "at_the_top": {"bonds_to_the_slab_Å": {"Sc1–Al(s)": [2.84, 2.85, 2.89], "C2–Sc(s)": [2.34], "I15–Sc(s)": [2.99], "I16–Sc(s)": [3.04]}, "own_bonds_Å": {"C2–C5": 1.53, "Sc1–H6": 2.26, "C5–H6": 1.16, "Sc1–C7": 2.6, "C5–C7": 1.53, "C5–C11": 1.53, "Sc1–I15": 2.86, "Sc1–I16": 2.83}, "bader_charge_e": -0.46, "bader_charges_e": {"Sc1": 1.43, "C2": -0.41, "C5": 0.02, "C7": -0.07, "C11": 0.03, "I15": -0.64, "I16": -0.64}, "work_function_eV": {"clean": 4.43, "with_it": 4.08}, "d_band_centre_of_the_bonded_atoms_when_clean_eV": 1.95, "largest_move_of_a_slab_atom_Å": 0.27, "wavenumbers_cm-1": "56i 22 28 42 59 67 71 75 78 104 144 181 214 233 238 285 345 358 397 406 499 750 874 894 926 952 995 1078 1143 1176 1224 1319 1337 1358 1397 1429 1433 1445 1465 2289 2799 2862 2926 2945 2989 2995 2998 3001", "structure_Å": "Sc1 0.00 0.00 2.10; C2 3.28 2.22 2.33; H3 2.78 3.16 2.60; H4 4.33 2.29 2.64; C5 2.60 1.00 2.96; H6 2.24 0.30 2.11; C7 1.38 1.40 3.79; H8 0.66 2.01 3.22; H9 1.69 2.04 4.63; H10 0.87 0.53 4.27; C11 3.57 0.11 3.74; H12 4.41 -0.19 3.11; H13 3.07 -0.80 4.11; H14 3.97 0.67 4.60; I15 -2.48 1.15 2.95; I16 0.22 -2.68 2.98; Al(s) 0.06 1.73 -0.16; Al(s) 1.50 -0.82 -0.23; Al(s) -1.40 -0.83 -0.23; Sc(s) 2.95 1.69 0.07; Sc(s) -2.80 1.64 0.02; Sc(s) 0.05 -3.28 0.00"}}, "run_times": ["a search for a fragment's poses with the learned potential PET-MAD (80 atoms): 658 s on 16 vCPUs (AMD EPYC).", "a search for a step's saddles with the learned potential PET-MAD (80 atoms): 2,073 s on 16 vCPUs (AMD EPYC).", "rev-vdW-DF2 search for a saddle and its ends in our DFT code, with the learned potential PET-MAD choosing the steps, 4 runs (80 atoms): 272 to 748 s each on 16 vCPUs (AMD EPYC, Intel Xeon).", "rev-vdW-DF2 relaxation of a slab in our DFT code (64 atoms): 17 s on 16 vCPUs (AMD EPYC).", "rev-vdW-DF2 single point on a slab in our DFT code, with a search for lower electronic states, 3 runs (64 to 80 atoms): 16 to 167 s each on 16 vCPUs (AMD EPYC).", "r²SCAN+rVV10 single point on a slab in our DFT code, with a search for lower electronic states, 2 runs (64 to 80 atoms): 87 to 90 s each on 16 vCPUs (AMD EPYC).", "optB88-vdW single point on a slab in our DFT code, with a search for lower electronic states, 2 runs (64 to 80 atoms): 23 to 81 s each on 16 vCPUs (AMD EPYC, Intel Xeon).", "RPBE single point on a slab in our DFT code, with a search for lower electronic states, 2 runs (64 to 80 atoms): 19 to 24 s each on 16 vCPUs (AMD EPYC).", "searches for saddles and their ends with a learned potential, and not DFT (80 atoms): 21 s on one shared H100.", "rev-vdW-DF2 force constants of an adsorbate by finite differences in our DFT code, 3 runs (80 atoms): 357 to 1,103 s each on 16 vCPUs (AMD EPYC, Intel Xeon)."]}